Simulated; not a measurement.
{"formula": "K5TlCl6", "space_group": "C2/m", "property": "relaxed structure and formation energy", "method": {"name": "r²SCAN+rVV10", "program": "our DFT code"}, "notes": ["A learned potential took the relaxation's first steps, and DFT finished it. No distortion of lower symmetry was looked for, except any that an order of spins or orbitals brings, so the crystal may be unstable against one.", "The values with spin–orbit coupling rest on a further run, with no atom moved. All the others leave it out. In our tests on six compounds, our DFT code and VASP differed by 0.01 eV per atom on average in the coupling's effect on the formation energy.", "The hull is built from a list of measured and predicted phases of these elements, in the same method. Most of those were relaxed by a learned potential and then loosely by DFT, which in a few left the potential's cell as it was.", "Without spin–orbit coupling, which lowers free atoms of Tl, Pb, Bi and Po, the cohesive energy is too high.", "A label such as K1 counts that element's sites, in the structure's order.", "The formation energy is relative to bcc K, hcp Tl and Cl₂ molecules.", "Our list of phases has no other structure of this formula, so none was compared.", "Without spin–orbit coupling, the gap in r²SCAN+rVV10 of a halide of Tl or Pb is typically about 10% too narrow.", "With spin–orbit coupling a gap in r²SCAN+rVV10 is usually too narrow, so it needn't be nearer the real one than the gap without."], "values": {"formation_energy_eV_per_atom": -2.103, "energy_above_hull_meV_per_atom": 6, "cohesive_energy_eV_per_atom": 3.34, "band_gap_eV": 4.9, "gap_is_direct": true, "least_direct_gap_eV": 4.9, "density_g_per_cm3": 2.77, "volume_Å3_per_atom": 30.63, "magnetic_order": "none", "formation_energy_with_spin_orbit_eV_per_atom": -2.088, "band_gap_with_spin_orbit_eV": 4.52, "least_direct_gap_with_spin_orbit_eV": 4.52, "dimensions_of_bonding": 3, "is_polar": false, "nearest_neighbours_Å": {"K–Cl": 3.08, "Tl–Cl": 3.18}, "neighbours": {"K1": "6 Cl (2 at 3.08 and 4 at 3.13 Å) [KCl₆ octahedron]", "K2": "6 Cl (2 at 3.10, 2 at 3.12 and 2 at 3.13 Å) [KCl₆ octahedron]", "K3": "6 Cl (4 at 3.12 and 2 at 3.13 Å) [KCl₆ octahedron]", "Tl": "6 Cl at 3.18 Å [TlCl₆ octahedron]", "Cl1": "5 K (1 at 3.08 and 4 at 3.12 Å) and 1 Tl at 3.18 Å", "Cl2": "5 K (1 at 3.10, 1 at 3.12 and 3 at 3.13 Å) and 1 Tl at 3.18 Å"}, "lowest_mixture_of_other_formulas": [{"formula": "KCl", "space_group": "Fm-3m", "share_of_atoms": 0.833, "formation_energy_eV_per_atom": -2.288, "structure_is_from": "the Materials Project"}, {"formula": "TlCl", "space_group": "Pm-3m", "share_of_atoms": 0.167, "formation_energy_eV_per_atom": -1.214, "structure_is_from": "the Materials Project"}], "energy_above_that_mixture_meV_per_atom": 6}, "structure": {"cell": {"a": 7.668, "b": 13.274, "c": 7.662, "beta": 109.49}, "sites": [["K", "2a", 0, 0, 0], ["K", "4g", 0, 0.3357, 0], ["K", "4h", 0, 0.1672, 0.5], ["Tl", "2d", 0, 0.5, 0.5], ["Cl", "4i", 0.2449, 0, 0.7522], ["Cl", "8j", 0.2458, 0.1695, 0.2463]], "relaxed_in": "r²SCAN+rVV10", "before_relaxation": {"source": "a calculated one from the Alexandria database", "space_group": "C2/m", "cell": {"a": 7.843, "b": 13.581, "c": 7.839, "beta": 109.47}, "sites": [["K", "2a", 0, 0, 0], ["K", "4g", 0, 0.335, 0], ["K", "4h", 0, 0.1671, 0.5], ["Tl", "2d", 0, 0.5, 0.5], ["Cl", "4i", 0.2459, 0, 0.7523], ["Cl", "8j", 0.2467, 0.1689, 0.2467]]}}, "notes_on_the_results": {"notes": ["The relaxed crystal is itself among the listed phases, one from Alexandria.", "No moments survive from a start with parallel spins.", "The band gap is direct, at the zone-boundary point k = (0, 0, 0.5). Here k is in the reciprocal axes of the conventional cell."], "on_the_method": {"known_error": "On compounds with a large volume per atom in our tests, it missed measured formation enthalpies by 0.06 eV per atom and volumes by 1.7% on average. Its competing phases and elements may have used any of our builds. Put on one zero, their energies agreed within 0.13 meV per atom in nine of ten, but about one magnetic run in fifty ended in another state."}}, "run_times": {"relaxation_and_ground_state": ["The learned potential PET-MAD, first guess at the structure, which DFT may not use (12 atoms): 10 s on 4 vCPUs (AMD EPYC).", "Our DFT code, r²SCAN+rVV10 single point, 2 runs (12 atoms, 3×3×3 k-mesh): 10 s and 22 s (spin-polarised) on 4 vCPUs (Intel Xeon).", "Our DFT code, r²SCAN+rVV10 relaxation, 2 runs (12 atoms): 10 s (5×5×5 k-mesh, 2 steps) and 14 s (3×3×3 k-mesh, 5 steps) on 16 vCPUs (Intel Xeon).", "Our DFT code, r²SCAN+rVV10 single point with band energies, 2 runs (12 atoms, 3×3×3 k-mesh): 6 s (bands at 72 k-points) and 7 s (bands at 37 k-points) on 16 vCPUs (Intel Xeon).", "Our DFT code, r²SCAN+rVV10+SOC single point with band energies, 2 runs (12 atoms, 3×3×3 k-mesh): 10 s (bands at 11 k-points) and 11 s (with a search for the band edges over many further k-points) on 16 vCPUs (Intel Xeon).", "Together these used 18 vCPU-minutes."]}}